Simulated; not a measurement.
{"formula": "Ca6Mg5Sn", "space_group": "Cmmm", "property": "optical response and colour of a metal", "method": {"name": "r²SCAN", "program": "dft", "known_error": "In our tests on 21 metals, its reflectance near 633 nm missed the measured one by 4 percentage points in the median, but by 19 to 28 in copper, TiN and AuAl₂, and in an earlier test by 38 in VN."}, "notes": ["The spectrum is that of independent particles, without local fields or spin–orbit coupling. The free electrons' damping isn't calculated, but taken as 0.1 eV. The transitions between bands are smeared by 0.1 eV, and their lifetimes, which would smooth peaks and dips, are left out.", "A reflectance is a flat surface's at normal incidence, and the colour is that of its mirror reflection in daylight. They and ε are means over polarisations. The film is free-standing and has that mean ε, and the sunlight is AM1.5G. The sphere is far smaller than the wavelength, and a value for a range is a mean over photon energy.", "The lowest plasmon is taken as the first energy at which ε₁ rises through zero with an ε₂ under 2, or under 5 if that zero is sharp. The strongest peak of energy loss can lie far higher. Over 8 eV ε₁ often grazes zero, so the plasmon can be many eV wide, and another zero could have counted. Its energy hasn't been tested against measurement."], "structure": {"cell": {"a": 5.556, "b": 16.778, "c": 7.81}, "sites": [["Ca", "4k", 0, 0, 0.2582], ["Ca", "8n", 0, 0.3379, 0.2525], ["Mg", "2b", 0.5, 0, 0], ["Mg", "4i", 0, 0.1676, 0], ["Mg", "4j", 0, 0.1757, 0.5], ["Sn", "2c", 0.5, 0, 0.5]], "relaxed_in": "r²SCAN", "starting_structure": "a calculated one from the Alexandria database"}, "values": {"unscreened_plasma_energy_of_free_electrons_eV": 3.72, "least_unscreened_plasma_energy_over_polarisations_eV": 3.28, "polarisation_of_plasmon_and_onset": "along a", "lowest_plasmon_eV": 10.35, "interband_onset_eV": null, "reflectance_percent": {"450 nm": 55, "550 nm": 60, "633 nm": 61, "650 nm": 62}, "permittivity_at_633_nm": {"ε1": -7.8, "ε2": 13}, "interband_ε2": {"0.5 eV": 73, "0.75 eV": 27, "1 eV": 17, "1.25 eV": 16, "1.5 eV": 15, "2 eV": 12, "3 eV": 6.9, "5 eV": 2.4}, "plasmonic_quality_−ε1/ε2_at_633_nm": 0.61, "colour_CIELAB": {"L*": 82, "a*": 0, "b*": 4, "C*": 4}, "sunlight_absorbed_by_an_opaque_piece_percent": 35, "daylight_through_a_10_nm_film_percent": 37, "width_of_hyperbolic_range_eV": 0.0, "absorption_of_a_small_sphere_in_water_um2_per_um3": {"400 to 700 nm": 29, "700 to 1350 nm": 7.4}, "mean_interband_ε2_from_800_to_2500_nm": 24}, "ground_state": {"method": "r²SCAN", "program": "dft", "energy_above_hull_meV_per_atom": 58, "magnetic_order": "none"}, "notes_on_the_results": {"notes": ["The free electrons' plasma energy is 3.72 eV (4.1 along a, 3.8 along b and 3.3 along c). The plasmon is given for light polarised along a, where the crystal conducts best. With the transitions between bands, the lowest plasmon lies at 10.35 eV, where that polarisation's ε₁ rises through zero and ε₂, with the free electrons' part, is 0.16.", "For light polarised along a, the ε₂ of the transitions between bands is already over 1 at 0.3 eV, the lowest energy that is looked at, so no onset is given. A clear window, in which it stays under 1 just above the plasmon, is looked for only where the plasmon lies under 5 eV.", "At 633 nm, depending on the polarisation, it reflects 60% along a, 61% along b and 64% along c, a contrast of 4 points.", "Between 0.5 and 5 eV, a small sphere of it in water absorbs with its most prominent peak at 4.24 eV, where its cross-section for each volume is 152 μm² per μm³ and ε is −3.1 + 2.8i for the polarisation that absorbs most. The sphere's plasmon needs ε₁ near −3.5 and a small ε₂."]}, "run_times": {"this_property": ["r²SCAN single point with independent-particle optics (12 atoms, 162 k-points, 192 bands, k·p interpolation between the k-points): 3.3 min on 4 vCPUs (Intel Xeon)."]}}